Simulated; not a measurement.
{"formula": "Fe2P", "space_group": "Amm2", "property": "relaxed structure and ground state", "method": {"name": "r²SCAN0", "program": "dft", "in_general": "The crystal is relaxed with density functional theory in a plane-wave PAW code, using r²SCAN0, a hybrid of r²SCAN with a quarter of exact exchange, with spin. DFT starts from a learned potential's guess (PET-MAD or PET-OMat) where that lies near the starting structure, and from the starting structure too where the guess goes far. A few collinear magnetic orders are tried wherever a moment survives, and the relaxation keeps the starting symmetry unless such an order lowers it. All this is at 0 K, for perfectly ordered crystals, without zero-point energy, spin–orbit coupling, a Hubbard U or long-range dispersion forces. Here r²SCAN relaxes each crystal first and searches its magnetic orders. r²SCAN0 then relaxes it again on a coarser k-mesh, and its energy is corrected to the usual mesh by the change that r²SCAN shows between the two. In HSE06, where we tested it, that leaves an error of about 2 meV per atom in an insulator, and up to 20 in a metal. Where both functionals give a crystal no moments and a gap of over 0.15 eV, and r²SCAN shows that the coarser mesh displaces its structure, that is corrected in the same way.", "caveats": ["In a magnetic alloy or element, r²SCAN0 has several states of the d orbitals, and one of lower symmetry may lie below this one. In our tests in HSE06 one did in four of eight such metals, by 0.04 to 0.21 eV per atom."]}, "notes": ["r²SCAN0 began from r²SCAN's result, and ran on a coarser k-mesh. Its energy is corrected to the usual mesh by the change that r²SCAN shows between the two, which in a metal leaves it uncertain by 5 to 20 meV per atom."], "caution": "Some of these results are doubtful; see the notes after them.", "values": {"volume_Å3_per_atom": 13.07, "density_g_per_cm3": 6.04, "formation_energy_eV_per_atom": -0.252, "band_gap_eV": 0.0, "magnetic_order": "antiferromagnetic", "net_spin_moment_μB_per_formula_unit": 0.0, "largest_atomic_spin_moment_μB": 3.23}, "structure": {"cell": {"a": 3.425, "b": 11.039, "c": 6.224}, "sites": [["Fe", "2a", 0, 0, 0], ["Fe", "2b", 0.5, 0, 0.3187], ["Fe", "4d", 0, 0.1909, 0.3516], ["Fe", "4e", 0.5, 0.137, 0.7053], ["P", "2a", 0, 0, 0.5952], ["P", "4e", 0.5, 0.1664, 0.0744]], "relaxed_in": "r²SCAN0", "starting_structure": "a measured one from the Crystallography Open Database", "before_relaxation": {"space_group": "P-62m", "cell": {"a": 5.868, "c": 3.458}, "sites": [["Fe", "3f", 0.404, 0, 0], ["Fe", "3g", 0.745, 0, 0.5], ["P", "1a", 0, 0, 0], ["P", "2d", "1/3", "2/3", 0.5]]}}, "measured": ["Measured at 295 K, in space group P-62m: a = 5.868 Å and c = 3.458 Å (Fujii et al., Journal of the Physical Society of Japan, 1979; COD 9012615). The relaxed volume is 14.1% larger. The relaxed crystal is less symmetric than the measured one: its cell's shape differs by strains of up to 5.4%, and its atoms are displaced by up to 0.17 Å."], "notes_on_the_results": {"notes": ["Relaxed Fe₂P: space group Amm2, 9 atoms in the primitive cell, 13.07 Å³ per atom, 6.04 g/cm³", "The crystal began in space group P-62m with 9 atoms in the primitive cell, and lost some of that symmetry.", "Neighbours: Fe1 has 5 P (1 at 2.52 and 4 at 2.55 Å) and 6 Fe (2 at 2.62 and 4 at 2.93 Å). Fe2 has 4 P (2 at 2.38 and 2 at 2.43 Å) and 8 Fe (2 at 2.62, 4 at 2.72 and 2 at 2.84 Å) [FeP₄ tetrahedron, angles 90 to 117°]. Fe3 has 5 P (2 at 2.45, 1 at 2.60 and 2 at 2.71 Å) and 6 Fe (4 at 2.72 and 2 at 2.85 Å). Fe4 has 4 P (2 at 2.32 and 2 at 2.39 Å) and 7 Fe at 2.72 to 2.93 Å [FeP₄ tetrahedron, angles 92 to 120°]. P1 has 9 Fe at 2.39 to 2.60 Å. P2 has 9 Fe at 2.32 to 2.71 Å.", "Formation energy: −0.252 eV per atom, from ferromagnetic bcc Fe (space group Im-3m) and black P (space group Cmce; measured enthalpies usually start from red P or else from white P, which lies higher).", "Magnetism: antiferromagnetic, with no net moment. Spins are parallel out to 2.72 Å, and opposed in all of the Fe2–Fe4 pairs at 2.84 Å and in all of the Fe3–Fe4 pairs at 2.85 Å. The moments within atomic spheres, whose radii are about 0.4 of each atom's shortest bond and so grow with it, are Fe1 ±3.19, Fe3 ±3.23, Fe2 ±3.11, Fe4 ±3.01, P2 ±0.05 μB. r²SCAN puts a state with other moments lower, but this is the lowest that r²SCAN0 reached. In r²SCAN itself, the best order with opposed spins lies 35 meV per Fe above parallel spins.", "A second start, with a U on the open shells, didn't converge in at least one of the states that were compared. So a lower state may have been missed, which can lie 0.2 eV per atom below this one. In a magnetic alloy or element, r²SCAN0 has several states of the d orbitals, and one of lower symmetry may lie below this one. In our tests in HSE06 one did in four of eight such metals, by 0.04 to 0.21 eV per atom.", "r²SCAN had relaxed the crystal to 10.95 Å³ per atom.", "Band gap (r²SCAN0): none, so it is a metal. The run keeps the crystal's symmetry, so it would miss a gap that needs orbitals or charges to order."]}, "run_times": {"this_calculation": ["r²SCAN single point, 17 runs: from 10 s (9 atoms, 360 k-points, light settings) to 73 s (18 atoms, 48 k-points, spin-polarised) on 4 vCPUs, summing to 8.3 min.", "r²SCAN single point, 3 runs (18 atoms, spin-polarised): from 7 s (180 k-points, light settings) to 56 s (396 k-points) on 16 vCPUs, summing to 78 s.", "r²SCAN single point (18 atoms, 750 k-points, spin-polarised): 4 s on one H100 GPU.", "r²SCAN relaxation, 3 runs (9 atoms, spin-polarised): from 46 s (396 k-points, 10 steps) to 83 s (396 k-points, 8 steps) on 4 vCPUs (Intel Xeon), summing to 3.0 min.", "r²SCAN relaxation, 2 runs (18 atoms, spin-polarised): 44 s (210 k-points, 7 steps) and 2.0 min (294 k-points, 11 steps) on 16 vCPUs (AMD EPYC).", "r²SCAN single point, 2 runs (spin-polarised, light settings): 96 s (18 atoms, 180 k-points) and 3.0 min (9 atoms, 360 k-points) on 4 vCPUs.", "r²SCAN single point, 2 runs (18 atoms, 180 k-points, spin-polarised, light settings): 2.0 to 3.2 min each on 16 vCPUs (Intel Xeon).", "r²SCAN0 single point (9 atoms, 288 k-points, spin-polarised): 19 min on 16 vCPUs (AMD EPYC).", "r²SCAN0 single point, 2 runs (18 atoms, 144 k-points, spin-polarised): 34 to 42 min each on 32 vCPUs.", "r²SCAN0 single point, with its SCF unconverged, 2 runs (9 atoms, 288 k-points, spin-polarised): 2.2 to 3.9 min each on 16 vCPUs (Intel Xeon).", "r²SCAN0 relaxation (18 atoms, 144 k-points, spin-polarised, 13 steps): 8.6 min on 32 vCPUs (AMD EPYC).", "r²SCAN0 relaxation, 2 runs (spin-polarised): 52 min (9 atoms, 288 k-points, 9 steps) and 2.0 h (18 atoms, 48 k-points, 8 steps) on 16 vCPUs (Intel Xeon).", "Together these used 101 vCPU-hours and 4 s of an H100."]}}